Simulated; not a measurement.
{"material": "amorphous SiO₂/largely crystalline HfO₂ with an oxide layer of 50% Ca and 50% Ce, at 10.9×10¹⁴ cations/cm²", "family": "thinner and thicker dipole layers between amorphous silica and largely crystalline hafnia", "design": {"dopant": "Ca", "codopant": "Ce", "share": 50, "cations": 12}, "added_cations_1e14_per_cm2": {"Ca": 5.44, "Ce": 5.44}, "method": "Learned potentials made this structure. NEP89 quenched the two films, and PET-MAD relaxed them, and then, with every mass set to 25 u, melted the middle of the stack at 5000 K, held it at 3200 K for 4.5 ps, cooled it to 1400 K in 9 ps and then to 100 K, and relaxed it. r²SCAN at 500 eV (PAW, Γ point, dipole correction) then relaxed it for up to 12 steps, towards 0.12 eV/Å. Atoms tagged 0 stayed where the potentials put them, and those tagged 2 moved as one body. The undoped stacks' and crystalline oxides' values were calculated beforehand in the DFT code, with the same PAW files. A threshold shift is the vacuum step of a blank, which is the same stack with a layer of HfO₂, less this stack's. The blank's layer has as many cations as this one. What HSE06 adds to the blank is taken from a blank with eight. No cell was tested for whether bonds still join the silica to the hafnia.", "check_against_measurements": "At this dose the method failed its check. With La, Al and Y, mean shifts from the blank were 0.37 V off, where predicting no shift gives 0.29, though the three came out in the measured order. From the stack with no layer, which wasn't the check's zero, they were 0.20 V off. The measured values were interpolated or scaled from other doses, and the other elements and quantities are unchecked at this one. No measured shift was compared for Ca. No measured shift was compared for Ce.", "limits": "There is no silicon channel, gate metal or fixed charge, and the layer was put at the interface by hand. The potentials have no explicit long-range electrostatics. PET-MAD's energies favour large dipoles more than r²SCAN's do, so it probably exaggerates differences between layers. The slab's free faces can set its gap. The melt's height is fixed by an assumed volume for each oxide, which the added thickness mostly repeats.", "note": "This is one small glass. Its step scatters from glass to glass by 0.6 to 1.2 V, depending on the layer, so only the mean of many is a prediction. A state's shares are as the DFT code divides it among the atoms, and another division would give other shares.", "zero_of_the_shifts": "The blank only adds HfO₂ to HfO₂, which should shift nothing, yet its vacuum step lies 0.41 ± 0.05 V from that of the stack with no layer, for an unknown cause. So the zero of these shifts is unsure by about that much, and those from the blank were mostly more negative than the measured ones.", "threshold_shift_of_all_cells_V": {"mean": -0.842, "standard_error": 0.06, "cells": 122, "mean_from_the_stack_with_no_layer": -0.416}, "r2SCAN": {"vacuum_step_hafnia_less_silica_eV": -0.733, "slab_gap_eV": 0.417, "highest_filled_state_shares": {"O": 0.91, "Si": 0.01, "Hf": 0.0, "Ca": 0.08, "Ce": 0.0}, "lowest_empty_state_shares": {"O": 0.03, "Si": 0.0, "Hf": 0.0, "Ca": 0.0, "Ce": 0.96}, "threshold_shift_V": -1.023, "largest_force_left_eV_per_angstrom": 0.059, "dopants": {"Ca": {"effective_coordination_number": 4.69, "oxygen_bond_angstrom": 2.336, "share_of_its_oxygens_on_Si": 0.52, "share_of_its_oxygens_on_Hf": 0.43}, "Ce": {"effective_coordination_number": 5.17, "oxygen_bond_angstrom": 2.23, "share_of_its_oxygens_on_Si": 0.48, "share_of_its_oxygens_on_Hf": 0.4}}, "Si_O_Si_bridges": 39, "oxygens_on_one_Si": 18, "O_O_bonds": 0}, "structure_from_the_learned_potentials": {"cell_angstrom": [10.5, 10.5, 30.0], "elements": "O O O O O O O O O Si O O Si Si O Si Si Si O O O O O O O Si O O O O O Si O O O O O O O O O O Si Si Si O Si O O O Si O O O Si Si O O Si Si Si O Si O Si Si O O Si O Si Si O Hf O O Hf Hf Hf O O Hf Hf O O O O Hf O O O O Hf Hf Hf Hf Hf O O O O Hf Hf O O O Hf O Hf O O O Hf Hf O O Hf O O Hf O Hf O O O Hf Hf O O O O O O Hf O O O O O O O O O O O Ca O Ca Ce O O O O Ce O Ca O Ca O O O O Ce O O O Ce Ce Ce O Ca Ca O O", "tags": "011011101101010001010010001001110010000111001101111111010001000001001111211122121221111211221111112221122222122211212222221212211111221222121111111111111111111111111111111111", "positions_angstrom": [[2.528, 2.356, 7.652], [3.311, 9.888, 9.296], [8.766, 10.408, 10.449], [9.384, 2.866, 5.379], [5.05, 2.443, 12.98], [0.952, 3.573, 12.195], [4.984, 5.239, 11.814], [5.701, 1.542, 8.037], [4.755, 1.436, 10.223], [2.237, 8.626, 9.523], [9.777, 0.232, 5.649], [2.724, 8.088, 10.966], [1.121, 2.605, 8.426], [8.063, 1.197, 11.144], [4.651, 5.591, 5.109], [5.046, 5.304, 8.263], [5.757, 1.38, 6.424], [9.749, 9.385, 9.66], [10.267, 6.33, 7.465], [1.15, 0.86, 12.228], [6.161, 8.542, 7.767], [0.676, 4.146, 8.269], [6.814, 5.227, 14.434], [8.3, 8.687, 6.097], [2.06, 7.514, 8.25], [2.782, 2.344, 6.033], [4.316, 10.38, 12.048], [6.246, 7.569, 5.324], [6.214, 5.723, 7.232], [9.504, 7.889, 10.212], [0.864, 9.496, 9.839], [0.998, 4.008, 16.463], [2.756, 3.814, 5.345], [6.211, 10.37, 5.95], [7.234, 2.237, 10.145], [10.495, 1.789, 7.584], [9.468, 9.701, 8.103], [2.093, 6.323, 5.94], [4.251, 1.66, 5.811], [5.551, 9.098, 10.222], [1.009, 2.147, 9.962], [7.14, 7.079, 9.93], [6.706, 8.83, 6.27], [8.045, 3.649, 5.965], [4.455, 10.336, 10.384], [6.955, 0.742, 12.252], [3.29, 5.213, 5.928], [8.558, 6.018, 12.006], [9.316, 2.091, 11.679], [4.796, 6.692, 9.102], [5.431, 0.893, 12.98], [5.473, 3.959, 9.128], [6.451, 7.958, 13.943], [0.083, 4.93, 17.495], [1.117, 7.121, 6.979], [7.178, 6.754, 14.736], [1.428, 1.684, 5.384], [7.371, 4.934, 5.137], [9.78, 4.975, 8.231], [0.492, 2.189, 11.544], [6.162, 5.963, 5.626], [6.855, 2.518, 5.989], [9.676, 9.382, 6.532], [8.59, 4.231, 7.405], [10.389, 1.69, 5.953], [5.936, 7.866, 9.209], [3.717, 4.89, 7.458], [0.492, 8.458, 6.287], [8.579, 6.596, 10.52], [9.165, 5.344, 9.651], [5.789, 2.379, 9.388], [3.038, 6.88, 14.944], [3.466, 9.055, 24.891], [3.456, 4.178, 19.658], [10.465, 2.765, 21.072], [5.222, 0.312, 19.312], [1.717, 2.654, 24.461], [1.718, 7.903, 24.458], [10.463, 4.234, 19.624], [6.969, 6.614, 24.827], [3.454, 2.764, 21.1], [3.466, 5.239, 23.36], [5.217, 7.902, 24.459], [1.719, 3.091, 19.289], [6.909, 8.071, 20.961], [5.116, 5.528, 19.186], [6.897, 5.535, 21.178], [10.47, 10.49, 23.36], [10.478, 7.961, 20.787], [1.816, 5.628, 19.295], [10.465, 3.805, 24.884], [5.216, 9.37, 23.071], [1.688, 1.599, 20.76], [5.23, 1.664, 20.766], [5.222, 6.91, 20.7], [1.734, 6.613, 17.457], [6.87, 4.225, 19.37], [5.21, 8.288, 19.074], [10.468, 6.615, 24.827], [3.468, 1.365, 24.833], [1.718, 4.119, 23.069], [6.885, 9.524, 19.391], [3.579, 9.534, 19.409], [8.719, 9.374, 23.067], [1.719, 1.392, 22.879], [8.72, 6.644, 22.873], [8.717, 2.652, 24.453], [10.468, 9.057, 24.885], [8.733, 1.611, 20.756], [6.964, 3.803, 24.88], [5.214, 1.39, 22.873], [6.968, 1.364, 24.824], [8.615, 6.925, 20.773], [1.774, 6.967, 20.816], [5.217, 6.642, 22.875], [3.598, 9.991, 17.254], [5.215, 2.653, 24.454], [8.716, 4.122, 23.066], [8.723, 1.394, 22.871], [10.466, 5.238, 23.359], [1.72, 6.641, 22.875], [6.967, 10.487, 23.358], [8.58, 0.353, 19.132], [3.467, 3.806, 24.886], [6.847, 9.817, 17.203], [6.966, 5.239, 23.358], [3.467, 10.488, 23.364], [0.033, 5.489, 21.232], [7.094, 4.279, 17.431], [8.828, 6.912, 14.95], [3.466, 5.498, 21.235], [3.405, 0.23, 21.159], [1.72, 9.367, 23.067], [8.718, 7.905, 24.455], [6.997, 0.235, 21.194], [3.467, 6.614, 24.83], [10.467, 1.364, 24.83], [5.215, 4.12, 23.064], [3.486, 8.063, 20.959], [6.968, 9.055, 24.884], [10.356, 10.352, 17.005], [5.084, 3.039, 19.18], [10.48, 0.246, 21.123], [8.696, 5.488, 19.388], [3.429, 8.175, 14.023], [4.796, 7.289, 12.302], [0.528, 4.264, 14.948], [8.905, 1.706, 17.306], [10.372, 9.367, 19.081], [3.805, 5.562, 14.483], [5.387, 0.174, 14.43], [1.991, 8.13, 18.917], [1.409, 6.866, 15.304], [10.223, 8.657, 15.338], [0.125, 8.427, 13.268], [5.232, 5.123, 16.316], [6.994, 2.748, 20.852], [8.555, 6.126, 17.239], [2.492, 4.562, 16.896], [0.643, 2.438, 16.743], [1.774, 6.109, 12.636], [8.891, 2.964, 19.125], [1.905, 9.419, 12.719], [1.482, 10.005, 14.945], [1.807, 0.33, 19.062], [6.587, 7.035, 16.286], [0.097, 5.567, 13.265], [1.95, 0.651, 16.72], [5.455, 9.073, 15.931], [8.491, 8.179, 19.058], [3.341, 4.166, 12.708], [6.67, 4.198, 12.47], [10.493, 7.669, 17.309], [3.538, 7.154, 16.53]]}, "structure_after_r2SCAN": {"cell_angstrom": [10.5, 10.5, 30.0], "elements": "O O O O O O O O O Si O O Si Si O Si Si Si O O O O O O O Si O O O O O Si O O O O O O O O O O Si Si Si O Si O O O Si O O O Si Si O O Si Si Si O Si O Si Si O O Si O Si Si O Hf O O Hf Hf Hf O O Hf Hf O O O O Hf O O O O Hf Hf Hf Hf Hf O O O O Hf Hf O O O Hf O Hf O O O Hf Hf O O Hf O O Hf O Hf O O O Hf Hf O O O O O O Hf O O O O O O O O O O O Ca O Ca Ce O O O O Ce O Ca O Ca O O O O Ce O O O Ce Ce Ce O Ca Ca O O", "tags": "011011101101010001010010001001110010000111001101111111010001000001001111211122121221111211221111112221122222122211212222221212211111221222121111111111111111111111111111111111", "positions_angstrom": [[2.528, 2.356, 7.652], [3.267, 9.892, 9.29], [8.729, 10.371, 10.442], [9.384, 2.866, 5.379], [5.021, 2.34, 13.005], [0.969, 3.482, 12.161], [4.895, 4.968, 11.637], [5.701, 1.542, 8.037], [4.701, 1.441, 10.211], [2.208, 8.627, 9.508], [9.777, 0.232, 5.649], [2.689, 8.076, 10.94], [1.121, 2.605, 8.426], [8.03, 1.156, 11.141], [4.651, 5.591, 5.109], [5.046, 5.304, 8.263], [5.757, 1.38, 6.424], [9.719, 9.358, 9.655], [10.267, 6.33, 7.465], [1.112, 0.802, 12.202], [6.161, 8.542, 7.767], [0.676, 4.146, 8.269], [6.599, 5.084, 14.345], [8.3, 8.687, 6.097], [2.06, 7.514, 8.25], [2.782, 2.344, 6.033], [4.274, 10.351, 12.026], [6.246, 7.569, 5.324], [6.214, 5.723, 7.232], [9.468, 7.859, 10.19], [0.83, 9.47, 9.85], [0.302, 3.644, 16.053], [2.756, 3.814, 5.345], [6.211, 10.37, 5.95], [7.19, 2.21, 10.172], [10.495, 1.789, 7.584], [9.468, 9.701, 8.103], [2.093, 6.323, 5.94], [4.251, 1.66, 5.811], [5.536, 9.133, 10.174], [0.999, 2.11, 9.946], [7.112, 7.054, 9.865], [6.706, 8.83, 6.27], [8.045, 3.649, 5.965], [4.42, 10.331, 10.37], [6.942, 0.683, 12.264], [3.29, 5.213, 5.928], [8.466, 5.981, 11.963], [9.294, 2.053, 11.652], [4.768, 6.695, 9.1], [5.397, 0.794, 12.969], [5.494, 3.948, 9.084], [5.995, 7.761, 13.759], [-0.438, 4.496, 17.267], [1.117, 7.121, 6.979], [6.797, 6.646, 14.59], [1.428, 1.684, 5.384], [7.371, 4.934, 5.137], [9.78, 4.975, 8.231], [0.463, 2.114, 11.513], [6.162, 5.963, 5.626], [6.855, 2.518, 5.989], [9.676, 9.382, 6.532], [8.59, 4.231, 7.405], [10.389, 1.69, 5.953], [5.906, 7.876, 9.203], [3.717, 4.89, 7.458], [0.492, 8.458, 6.287], [8.522, 6.576, 10.487], [9.178, 5.326, 9.66], [5.756, 2.374, 9.389], [2.752, 6.626, 14.822], [3.028, 8.53, 24.648], [3.031, 3.642, 19.442], [10.048, 2.256, 20.773], [4.784, -0.202, 19.097], [1.278, 2.129, 24.218], [1.279, 7.378, 24.216], [10.01, 3.711, 19.324], [6.53, 6.089, 24.584], [3.003, 2.249, 20.871], [3.028, 4.714, 23.117], [4.779, 7.377, 24.216], [1.322, 2.497, 18.925], [6.476, 7.555, 20.741], [4.647, 5.021, 18.934], [6.45, 5.016, 20.916], [10.032, 9.964, 23.117], [10.041, 7.422, 20.557], [1.402, 5.062, 19.01], [10.026, 3.28, 24.641], [4.777, 8.844, 22.828], [1.251, 1.079, 20.531], [4.802, 1.151, 20.538], [4.784, 6.4, 20.458], [1.288, 6.106, 17.215], [6.451, 3.728, 19.144], [4.789, 7.799, 18.833], [10.029, 6.09, 24.584], [3.03, 0.84, 24.59], [1.279, 3.594, 22.826], [6.464, 9.026, 19.199], [3.141, 9.01, 19.193], [8.281, 8.848, 22.824], [1.281, 0.867, 22.636], [8.282, 6.119, 22.63], [8.278, 2.127, 24.211], [10.03, 8.532, 24.642], [8.302, 1.111, 20.524], [6.526, 3.278, 24.637], [4.775, 0.865, 22.63], [6.53, 0.838, 24.581], [8.182, 6.411, 20.539], [1.345, 6.411, 20.568], [4.778, 6.116, 22.632], [3.125, 9.664, 17.044], [4.777, 2.128, 24.211], [8.278, 3.597, 22.823], [8.284, 0.868, 22.628], [10.028, 4.713, 23.116], [1.281, 6.116, 22.633], [6.529, 9.962, 23.115], [8.178, -0.186, 18.962], [3.029, 3.281, 24.644], [6.504, 9.595, 17.042], [6.528, 4.714, 23.116], [3.029, 9.963, 23.122], [-0.366, 4.941, 20.961], [6.653, 3.923, 17.218], [8.407, 6.972, 14.815], [3.021, 4.976, 20.993], [2.969, -0.29, 20.922], [1.282, 8.842, 22.824], [8.28, 7.38, 24.212], [6.555, -0.276, 20.961], [3.028, 6.089, 24.588], [10.029, 0.839, 24.588], [4.776, 3.595, 22.822], [3.059, 7.538, 20.73], [6.529, 8.53, 24.641], [9.964, 9.968, 16.844], [4.657, 2.518, 18.947], [10.056, -0.272, 20.904], [8.279, 4.977, 19.16], [3.19, 8.034, 14.097], [4.367, 6.922, 12.231], [-0.329, 4.145, 14.661], [8.189, 1.064, 17.054], [9.954, 8.845, 18.878], [3.635, 5.409, 14.283], [5.354, 0.06, 14.404], [1.553, 7.599, 18.722], [1.101, 6.567, 15.032], [9.989, 8.403, 15.156], [0.038, 8.244, 13.073], [4.913, 4.903, 16.189], [6.562, 2.236, 20.623], [8.139, 5.793, 17.022], [1.844, 4.117, 16.362], [-0.031, 2.061, 16.259], [1.848, 6.011, 12.464], [8.41, 2.44, 18.85], [1.795, 9.325, 12.713], [1.206, 9.872, 14.845], [1.354, -0.205, 18.88], [6.163, 6.866, 16.131], [0.077, 5.483, 12.987], [1.494, 0.494, 16.711], [5.05, 8.868, 15.782], [8.048, 7.649, 18.812], [3.308, 3.891, 12.573], [6.629, 4.089, 12.392], [10.12, 7.252, 17.065], [3.117, 6.704, 16.449]]}, "run_times": ["melt and quench of 2 cells with the learned potential PET-MAD, 64 runs (174 atoms): 2,897 to 6,172 s each on 4 vCPUs (AMD EPYC, Intel Xeon).", "r²SCAN relaxation, 128 runs (174 atoms): 492 to 6,508 s each on 16 vCPUs (AMD EPYC, Intel Xeon).", "HSE06 single point, 3 runs (174 atoms): 1,021 to 1,399 s each on 16 vCPUs (Intel Xeon)."]}